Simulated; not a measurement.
{"formula": "AgNb2F11", "space_group": "Ibam", "property": "effective masses", "method": {"name": "r²SCAN without spin–orbit coupling or phonons, as the bare bands' conductivity masses, averaged over each edge's carriers at 300 K", "program": "The DFT code and BoltzTraP2 26.3.1"}, "notes": ["A carrier's mass is the harmonic mean over directions.", "The distance to the next band is the least at one k-point, among the states within 0.1 eV of the edge.", "A density-of-states mass gives the effective density of states at 300 K, and can lie under the conductivity mass where a band isn't parabolic.", "Values are capped at 50 mₑ. A heavier mass is only rough, and the interpolation's noise can make it far too light.", "Coordinates of k are in the reciprocal axes of the conventional cell.", "The remaining notes are on the crystal's structure and ground state.", "r²SCAN puts Cu's and Ag's filled d levels too high, so such a compound's gap is typically 1 to 2 eV too narrow, and can close."], "caution": "Some of these results are doubtful; see the notes after them.", "values": {"electron_mass_mₑ": 7.2, "electron_masses_by_direction_mₑ": {"along a": 4.2, "along b": 8.6, "along c": 16}, "electron_density_of_states_mass_mₑ": 9.7, "effective_density_of_conduction_states_at_300_K_per_cm3": 7.6e+20, "conduction_bottom_at": "near k = (0, 0.25, 0)", "distance_to_the_next_conduction_band_eV": 0.0, "hole_mass_mₑ": 24, "hole_masses_by_direction_mₑ": {"along c": 13, "along b": 35, "along a": "over 50"}, "hole_density_of_states_mass_mₑ": 14, "effective_density_of_valence_states_at_300_K_per_cm3": 1.3e+21, "valence_top_at": "zone-boundary point k = (0, 0, 1)", "distance_to_the_next_valence_band_eV": 0.0}, "structure": {"cell": {"a": 7.867, "b": 10.122, "c": 10.661}, "sites": [["Ag", "4a", 0, 0, 0.25], ["Nb", "8j", 0.1174, 0.3161, 0], ["F", "4d", 0.5, 0, 0], ["F", "8j", 0.1292, 0.7114, 0], ["F", "16k", 0.1047, 0.1833, 0.1247], ["F", "16k", 0.2422, 0.4059, 0.1247]], "relaxed_in": "r²SCAN", "starting_structure": "a calculated one from the Alexandria database"}, "ground_state": {"method": "r²SCAN", "program": "dft", "energy_above_hull_meV_per_atom": 29, "magnetic_order": "none"}, "notes_on_the_results": {"notes": ["Holes, whose edge lies at the zone-boundary point k = (0, 0, 1): 12.7 mₑ along c, 35.2 along b and 57 along a, with a harmonic mean of 24.1. Their density-of-states mass, with all bands and valleys, is 14.1 mₑ. At the edge's own wavevector, the next band lies 0.05 eV lower. Among the states within 0.1 eV of the edge, that vertical distance falls to zero.", "HSE06 puts the conduction bottom at Γ, so the electrons' masses may differ from these.", "With spin–orbit coupling the conduction bottom is at Γ, so the electrons' masses may differ from these."], "on_the_method": {"known_error": "We have no test on bands as narrow as its electrons' and holes', whose masses depend strongly on the functional, and whose real carriers often hop as small polarons."}}, "run_times": {"this_property": ["r²SCAN single point with band energies, 5 runs (28 atoms, 3×3×3 k-mesh): from 10 s (bands at 33 k-points) to 47 s (bands at 320 k-points) on 16 vCPUs (AMD EPYC), summing to 2.3 min.", "r²SCAN single point with band energies (28 atoms, 3×3×3 k-mesh, bands at 1 k-point): 12 s on 4 vCPUs (AMD EPYC).", "BoltzTraP2, band interpolation and Boltzmann transport (28 atoms, 17 bands, 366 irreducible k-points): 10 s on 4 vCPUs (AMD EPYC).", "Together these used 38 vCPU-minutes."]}}